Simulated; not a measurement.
{"formula": "Y2Pt", "space_group": "Pnma", "property": "Bader charges", "method": {"name": "r²SCAN, with Bader's analysis of the density", "program": "our DFT code", "known_error": "In our tests on over 100 crystals, our DFT code's and VASP's mean charges of an element differed by 0.01 e in the median, and by about 0.3 e at most, in perchlorates, where our DFT code's match a calculation with all the electrons."}, "notes": ["A Bader charge is not an oxidation state: in a salt it's usually smaller, and in an alloy it also counts how the atoms share the space.", "Our own script averages the atoms' charges, and gives any maximum of the density on a bond between two like atoms of a non-metal or metalloid to those atoms.", "Electrons between the atoms, as in an electride, count as an atom's unless the density has a maximum there.", "The values leave out spin–orbit coupling."], "structure": {"cell": {"a": 7.151, "b": 4.802, "c": 8.8}, "sites": [["Y", "4c", 0.0085, 0.25, 0.166], ["Y", "4c", 0.1428, 0.25, 0.5826], ["Pt", "4c", 0.2412, 0.25, 0.9083]], "relaxed_in": "r²SCAN", "starting_structure": "a calculated one from the Materials Project"}, "values": {"mean_charges_e": {"Y": 1.5, "Pt": -2.99}, "mean_basin_volumes_Å3": {"Y": 17.7, "Pt": 40.1}}, "ground_state": {"method": "r²SCAN", "program": "our DFT code", "energy_above_hull_meV_per_atom": 0, "magnetic_order": "none"}, "run_times": {"this_property": ["Our DFT code, r²SCAN single point with Bader charges (12 atoms, 280 k-points): 35 s on 4 vCPUs (AMD EPYC)."]}}